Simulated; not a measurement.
{"formula": "Zr2Pd9Au", "space_group": "P4/mmm", "property": "orbital make-up of the electronic states", "method": {"name": "r²SCAN, with Löwdin's projections of the states", "program": "our DFT code", "known_error": "In our tests on 61 crystals, our DFT code and VASP agreed within 0.05 eV on a centre and 1 point on a share nine times in ten, but another choice of orbitals often changes a share by 10 to 60% of itself, and typically moves a centre by 0.1 eV, or by 0.3 for an early metal's d and 0.7 for a metal's p."}, "notes": ["Our DFT code projects the states on free atoms' orbitals, made orthogonal by Löwdin's method, and our own script averages over energy, so counts and shares are approximate.", "A shell's centre is the mean energy of the middle 80% of its filled states, over all its element's atoms, and its marks are the means around their 10% and 90% points. Its count includes its share of the bonds, so a formally empty shell has one too.", "Energies are from the Fermi level, and states are counted down to −12 eV, or −17 for Zr 4d. A shell may have gaps between its marks, so its centre is a mean and needn't be a level. Weight in a distant band can pull a mark far out, and the centre too.", "Densities of states are of both spins, and are converged to about 5%, except beside narrow peaks and in dips. Those at the Fermi level are averaged over about 0.1 eV, so beside a steep edge they take in its tail.", "The rest of the states lies in shells that aren't named, such as most elements' outer s, or in no orbital, as between the atoms. Most metals' empty p shells aren't projected on, so their neighbours' counts and shares take in part of that weight.", "These states are calculated without spin–orbit coupling, which would split Au 5d."], "structure": {"cell": {"a": 3.989, "c": 11.986}, "sites": [["Zr", "2g", 0, 0, 0.3286], ["Pd", "1c", 0.5, 0.5, 0], ["Pd", "2e", 0, 0.5, 0.5], ["Pd", "2h", 0.5, 0.5, 0.3358], ["Pd", "4i", 0, 0.5, 0.1711], ["Au", "1a", 0, 0, 0]], "relaxed_in": "r²SCAN", "starting_structure": "a calculated one from the Alexandria database"}, "values": {"filled_shells": {"Zr 4d": {"electrons_per_atom": 2.7, "centre_eV": -3.12, "lower_mark_eV": -5.1, "upper_mark_eV": -0.8}, "Pd 4d": {"electrons_per_atom": 9.3, "centre_eV": -2.8, "lower_mark_eV": -4.8, "upper_mark_eV": -0.9}, "Au 5d": {"electrons_per_atom": 9.7, "centre_eV": -3.88, "lower_mark_eV": -5.2, "upper_mark_eV": -1.4}}, "states_at_the_fermi_level_per_eV_per_atom": 0.29, "mean_states_per_eV_per_atom_in_ranges_from_the_fermi_level": {"−1.5 to 0 eV": 1.17, "−0.3 to 0 eV": 0.61, "0 to 0.3 eV": 0.22, "0 to 1.5 eV": 0.2}, "shares_at_the_fermi_level_percent": {"Pd 4d": 57, "Zr 4d": 13, "Au 5d": 5, "the rest": 25}, "states_at_the_fermi_level_per_eV_per_atom_of_its_element": {"Zr 4d": 0.23, "Pd 4d": 0.22, "Au 5d": 0.17}}, "ground_state": {"method": "r²SCAN", "program": "our DFT code", "energy_above_hull_meV_per_atom": 0, "magnetic_order": "none"}, "notes_on_the_results": {"notes": ["Within 1.5 eV of the Fermi level the density of states, per eV and atom and averaged over about 0.1 eV, is highest (1.72) at −1.45 eV. Within 1.5 eV of the Fermi level it is lowest (0.062) at +1.15 eV."]}, "run_times": {"this_property": ["Our DFT code, r²SCAN single point with density of states (12 atoms, 243 k-points, 1,734-point k-mesh for the density of states): 24 s on 16 vCPUs (AMD EPYC)."]}}